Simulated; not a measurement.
{"formula": "La2O3", "space_group": "P-3m1", "property": "thermal expansion", "method": {"name": "the quasi-harmonic approximation to first order (Grüneisen's relation), by finite displacements in r²SCAN", "program": "The DFT code for the forces and stresses, with our own scripts for the phonons and their sums", "known_error": "In our test of r²SCAN on 31 insulators without moments, mostly simple and all bonded in three dimensions, the mean coefficient near 300 K was typically 9% from the measured one, and nine in ten were within 20%, while the seven whose axes were compared, all uniaxial, were typically 1 × 10⁻⁶/K off along an axis and 4 at worst, which a crystal that expands more may exceed."}, "notes": ["The phonons are frozen waves at 3 special wavevectors, in supercells of up to 20 atoms, with the crystal pulled and pushed by up to 0.8%.", "The modes and the stiffness are kept as at 0 K, so above 300 K a real crystal's coefficient usually rises further than these do.", "The full quasi-harmonic approximation, which lets the crystal soften as it swells, tends to overshoot in insulators. Here it takes each frequency as a straight line in the strain, which raised its value by 1 to 8% in our test on seven cubic crystals.", "In our test, a finer set of wavevectors typically moved the Grüneisen parameter of a group of modes by under 0.1, but by up to 0.4, and its mean frequency by up to 6%.", "Left out are defects, melting and other changes of phase, and any anharmonicity beyond the modes' shift with strain.", "A mean coefficient is over the directions, and at one temperature unless a range is named. The bulk moduli are Reuss's bound. Those at 0 and 300 K are the static lattice's at those temperatures' volumes, so they have only the softening that comes from swelling. The modes are grouped by frequency, and their Grüneisen parameters are weighted by heat capacity. Those, the thermal pressures and any compliances are at the volume of 0 K with zero-point motion, and the mean coefficient is the thermal pressure over three times the modulus there.", "The remaining notes are on the crystal's structure and ground state.", "The gap in r²SCAN is typically 20 to 30% too narrow, by our tests."], "caution": "Some of these results are doubtful; see the notes after them.", "structure": {"cell": {"a": 3.935, "c": 6.126}, "sites": [["La", "2d", "1/3", "2/3", 0.2461], ["O", "1a", 0, 0, 0], ["O", "2d", "1/3", "2/3", 0.6461]], "relaxed_in": "r²SCAN", "starting_structure": "a calculated one from the Materials Project"}, "values": {"mean_linear_expansion_at_300_K_1e-6_per_K": 13.2, "expansion_by_axis_at_300_K_1e-6_per_K": {"a": 10.8, "b": 10.8, "c": 17.9}, "thermal_pressure_by_axis_at_300_K_MPa_per_K": {"a": 5.1, "b": 5.1, "c": 4.2}, "compliances_at_0_K_per_TPa": {"S11 + S12": 4.41, "S13": -2.78, "S33": 11.1}, "mean_linear_expansion_by_temperature_1e-6_per_K": {"100 K": 8.3, "200 K": 12.0, "300 K": 13.2, "400 K": 13.7, "500 K": 14.0, "700 K": 14.2, "1000 K": 14.4, "1300 K": null}, "mean_linear_expansion_from_300_to_1000_K_1e-6_per_K": 14.1, "fully_quasi_harmonic_expansion_at_300_K_1e-6_per_K": 14.4, "mean_gruneisen_parameter_at_300_K": 2.07, "mean_frequency_by_third_of_the_modes_cm-1": {"lowest": 105, "middle": 228, "highest": 418}, "gruneisen_parameter_by_third_of_the_modes": {"lowest": 2.9, "middle": 1.9, "highest": 1.1}, "part_of_mean_expansion_by_third_of_the_modes_1e-6_per_K": {"lowest": 6.9, "middle": 4.3, "highest": 1.9}, "thermal_pressure_at_300_K_MPa_per_K": 4.5, "zero_point_swelling_percent_of_volume": 0.62, "volume_at_300_K_Å3_per_atom": 16.67, "density_at_300_K_g_per_cm3": 6.49, "static_bulk_modulus_GPa": 116, "bulk_modulus_at_0_K_GPa": 114, "bulk_modulus_at_300_K_GPa": 111, "heat_capacity_at_constant_pressure_at_300_K_J_per_K_mol_atoms": 22.2, "specific_heat_at_300_K_J_per_g_K": 0.34}, "measured": ["The measured bulk modulus is 113 GPa (quoted by Ibáñez et al., arXiv:2005.12956, 2020).", "Another published value of the bulk modulus is 102 ± 5 GPa, fitted with a pressure derivative of 9.8, by high-pressure x-ray diffraction, on a powder (Irshad et al., Journal of Alloys and Compounds, 2020).", "The measured heat capacity is 21.76 J/(K·mol of atoms), at 298 K (quoted by the CRC Handbook of Chemistry and Physics, 2000).", "Measured: bulk modulus 113 GPa (powder, high-pressure equation of state).", "Measured: density 6.57 g/cm³ (hexagonal La2O3 type, X-ray density from lattice constants, X-ray diffraction).", "Measured: density 6.51 g/cm³ (approximate).", "Measured: density 6.51 g/cm³ (theoretical full density).", "Measured: heat capacity 108.77 J/(mol K).", "Measured: heat capacity 108.8 J/(mol K) (298.15 K, evaluated compilation).", "Measured: linear thermal expansion coefficient 11.9 10⁻⁶/K (298 to 1053 K).", "Measured: linear thermal expansion coefficient 11.9 10⁻⁶/K (hexagonal).", "Measured: linear thermal expansion coefficient 12.01 10⁻⁶/K (300 to 1273 K).", "Measured: linear thermal expansion coefficient 12 10⁻⁶/K (298 to 1273 K).", "Measured on La2O3 (Ia-3): volume 18.62 Å³/atom (diffraction)."], "ground_state": {"method": "r²SCAN", "program": "dft", "energy_above_hull_meV_per_atom": 0, "magnetic_order": "none"}, "notes_on_the_results": {"notes": ["The wavevectors were chosen by the learned potentials PET-MAD and PET-OMat, which give 15.9 and 15.7 × 10⁻⁶/K for the mean coefficient, on structures that the potentials relaxed and DFT didn't. In our tests such a set typically missed a denser one's mean coefficient by 1%, and one time in ten by 4%, and an axis by three times as much.", "By 1300 K its length along an axis has changed by over 1.7%, beyond which this first-order theory isn't trusted. At face value, and if the crystal stays solid, its mean coefficient is 14.4 × 10⁻⁶/K at 1300 K, which isn't counted as a result.", "No mode at these wavevectors has a negative Grüneisen parameter.", "In DFT the crystal passes our test of stability at the wavevectors that give these numbers, near the volume that zero-point motion gives it. It is stable throughout the zone in the learned potentials PET-MAD and PET-OMat, on structures that the potentials relaxed and DFT didn't.", "A separate calculation of its harmonic spectrum, by frozen waves, found no imaginary mode at its own wavevectors."]}, "run_times": {"this_property": ["The learned potential PET-MAD, relaxation, and quasi-harmonic phonons in supercells (5-atom unit cell): 62 s on 4 vCPUs (AMD EPYC).", "The learned potential PET-OMat, relaxation, and quasi-harmonic phonons in supercells (5-atom unit cell): 57 s on 4 vCPUs (AMD EPYC).", "r²SCAN single point, 54 runs: from 2 s (5 atoms, 320 k-points) to 59 s (20 atoms, 36 k-points) on 4 vCPUs (AMD EPYC), summing to 22 min.", "r²SCAN single point, 32 runs (20 atoms, 48 k-points): 9 to 34 s each on 16 vCPUs, summing to 7.9 min.", "Together these used 3.7 vCPU-hours."]}}